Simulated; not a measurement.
{"formula": "BaCd2F6", "space_group": "P-31m", "property": "relaxed structure and formation energy", "method": {"name": "r²SCAN", "program": "dft", "known_error": "On oxides and halides in our tests, it missed measured formation enthalpies by 0.07 eV per atom and volumes by 1% on average. Its competing phases and elements may have used any of our builds. Put on one zero, their energies agreed within 0.13 meV per atom in nine of ten, but about one magnetic run in fifty ended in another state."}, "notes": ["A learned potential took the relaxation's first steps, and DFT finished it. No distortion of lower symmetry was looked for, except any that an order of spins or orbitals brings, so the crystal may be unstable against one.", "The hull is built from a list of measured and predicted phases of these elements, in the same method. Most of those were relaxed by a learned potential and then loosely by DFT, which in a few left the potential's cell as it was.", "The formation energy is relative to bcc Ba, hcp Cd and F₂ molecules.", "Our list of phases has no other structure of this formula, so none was compared.", "The gap of a halide in r²SCAN is typically 25 to 35% too narrow, by our tests."], "values": {"formation_energy_eV_per_atom": -2.994, "energy_above_hull_meV_per_atom": 64, "cohesive_energy_eV_per_atom": 4.04, "band_gap_eV": 4.85, "gap_is_direct": false, "least_direct_gap_eV": 5.04, "density_g_per_cm3": 4.82, "volume_Å3_per_atom": 18.23, "magnetic_order": "none", "dimensions_of_bonding": 3, "is_polar": false, "nearest_neighbours_Å": {"Cd–F": 2.23, "Ba–F": 2.62}, "neighbours": {"Ba": "6 F at 2.62 Å [BaF₆ octahedron]", "Cd": "6 F at 2.23 Å [CdF₆ octahedron, angles 81 to 94°]", "F": "2 Cd at 2.23 Å (99° apart) and 1 Ba at 2.62 Å"}, "shortest_distances_of_other_pairs_Å": {"Cd–Cd": 3.39}, "lowest_mixture_of_other_formulas": [{"formula": "CdF2", "space_group": "Fm-3m", "share_of_atoms": 0.667, "formation_energy_eV_per_atom": -2.495, "structure_is_from": "the Materials Project"}, {"formula": "BaF2", "space_group": "Fm-3m", "share_of_atoms": 0.333, "formation_energy_eV_per_atom": -4.183, "structure_is_from": "the Materials Project"}], "energy_above_that_mixture_meV_per_atom": 64}, "structure": {"cell": {"a": 5.864, "c": 5.508}, "sites": [["Ba", "1a", 0, 0, 0], ["Cd", "2d", "1/3", "2/3", 0.5], ["F", "6k", 0.359, 0, 0.2826]], "relaxed_in": "r²SCAN", "before_relaxation": {"source": "a calculated one from the Alexandria database", "space_group": "P-31m", "cell": {"a": 5.969, "c": 5.562}, "sites": [["Ba", "1a", 0, 0, 0], ["Cd", "2d", "1/3", "2/3", 0.5], ["F", "6k", 0.3582, 0, 0.282]]}}, "notes_on_the_results": {"notes": ["Through its 6 F, Ba shares corners with 12 Cd. Through its 6 F, Cd shares edges with 3 Cd, and corners with 6 Ba.", "The relaxed crystal is itself among the listed phases, one from Alexandria.", "No moments survive from a start with parallel spins.", "The band gap is indirect, from a point near k = (0.67, −0.33, 0.1) to Γ. The least direct gap lies at Γ. Here k is in the reciprocal axes of the conventional cell."]}, "run_times": {"relaxation_and_ground_state": ["The learned potential PET-MAD, first guess at the structure, which DFT may not use (9 atoms): 10 s on 4 vCPUs (AMD EPYC).", "r²SCAN single point, 2 runs (9 atoms): 9 s (4×4×4 k-mesh, spin-polarised) and 11 s (7×7×7 k-mesh) on 4 vCPUs (Intel Xeon).", "r²SCAN relaxation (9 atoms, 4×4×4 k-mesh, 7 steps): 12 s on 4 vCPUs (Intel Xeon).", "r²SCAN single point with band energies, 3 runs (9 atoms, 4×4×4 k-mesh): from 7 s (bands at 15 k-points) to 12 s (bands at 67 k-points) on 4 vCPUs (Intel Xeon), summing to 28 s.", "Together these used 4.7 vCPU-minutes."]}}